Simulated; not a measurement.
{"material": "amorphous Al₆₃Hf₂₅Si₁₂ oxynitride with 40% N", "family": "amorphous high-κ oxides", "design": {"base": "Al", "second": "Si", "second_percent": 12, "third": "Hf", "third_percent": 25, "fourth": null, "fourth_percent": 0, "nitrogen": 40}, "nominal_atomic_percent": {"Al": 26.2, "Hf": 10.4, "N": 23.36, "O": 35.04, "Si": 4.99}, "method": "One cell of this glass, which learned potentials quenched from the melt and DFT then relaxed. One cell's values scatter about the glass's. Springs kept the hot anions from pairing. So fast a quench leaves more disorder than a real glass has, and the composition may really crystallise or unmix. VASP then calculated the cells in r²SCAN+rVV10 at one k-point, without spin. A cell counts as relaxed if no force is over 0.15 eV/Å. A learned potential proposes how the ions follow a strain or a field, and directions in which it slides are pinned. That can leave one cell's modulus a fifth too high. The moduli are Voigt's averages, an upper bound. Neighbours are counted within 1.32 times the cation's usual distance to its three nearest anions, and their means are over the cations. The mean bond length averages each kind of bond's median. The formation energy is from the elements' crystals and molecules, whose runs had their own cutoff and k-meshes, with no correction. The electrons' responses are plain r²SCAN's. The spectrum is of independent electrons on a finer mesh, with the empty bands raised by HSE06's shift. Tauc's line is fitted where α is 30,000 to 200,000 per cm, and no gap is given where it ends well below the cells' lowest transitions. The index is at 633 nm, from ε∞ in a finite field, with that spectrum's dispersion.", "check_against_measurements": {"summary": "Against measurements on dense films and bulk glasses of oxides and oxynitrides, this method's mean error, and its root-mean-square error in a change, were: density 1% low and 5% (45 cases); Young's modulus 18% low and 21% (29 cases); index 1% high and 3% (34 cases); dielectric constant κ 3% low and 37% (76 cases); Tauc gap 13% low and 23% (31 cases, and 1 with no value). Over amorphous materials of all sorts, they were 1% high and 2% for 50 bond lengths, and 1% high and 13% for 53 coordination numbers. No formation energy or thermal conductivity was compared.", "properties": {"density": {"bar": "met", "least_change_taken_as_resolved": "12%"}, "Young's modulus": {"bar": "missed, with an error in a change of 21% (23% among films), against a bar of 11% and 64% for predicting no change", "least_change_taken_as_resolved": "26%"}, "refractive index": {"bar": "missed, with an error in a change of 4.1% among films, against a bar of 3.5% and 19% for predicting no change", "least_change_taken_as_resolved": "7%"}, "dielectric constant κ": {"bar": "missed, with an error in a change of 37% (45% among films), against a bar of 15% and 90% for predicting no change", "least_change_taken_as_resolved": "57%"}, "Tauc gap": {"bar": "missed, with an error in a change of 23%, against a bar of 9% and 39% for predicting no change", "least_change_taken_as_resolved": "26%"}, "mean bond length": {"bar": "missed, with an error in a change of 2.7% among films, against a bar of 2% and 22% for predicting no change", "least_change_taken_as_resolved": "4%"}, "mean coordination number": {"bar": "missed, with an error in a change of 13% (15% among films), against a bar of 10% and 69% for predicting no change", "least_change_taken_as_resolved": "17%"}}}, "atoms_in_the_cell": {"Al": 27, "Hf": 10, "N": 23, "O": 36, "Si": 5}, "density_g_per_cm3": 5.04, "youngs_modulus_gpa": 175.89, "mean_coordination": 4.714, "mean_bond_length_angstrom": 1.916, "formation_energy_ev_per_atom": -2.509, "static_dielectric_constant": 11.637, "refractive_index": 1.971, "tauc_gap_ev": 4.575, "bulk_modulus_gpa": 139.37, "shear_modulus_gpa": 68.193, "electronic_dielectric_constant": 3.766, "hse06_gap_between_levels_at_gamma_ev": 4.405, "failures": [], "structure_from_the_learned_potential": {"cubic_cell_side_angstrom": 10.552, "positions_angstrom": {"Al": [[1.507, 8.966, 0.981], [1.657, 4.587, 4.382], [8.608, 5.427, 2.731], [3.691, 9.143, 5.886], [6.894, 4.334, 9.368], [3.712, 2.482, 2.652], [6.65, 7.225, 2.445], [7.724, 1.221, 5.419], [3.033, 6.166, 6.469], [1.978, 2.925, 10.248], [2.392, 10.409, 3.472], [1.361, 6.276, 9.943], [5.648, 7.091, 7.334], [0.967, 7.954, 7.289], [9.278, 6.736, 0.188], [6.954, 8.554, 9.939], [7.705, 2.236, 7.954], [3.485, 8.502, 8.821], [9.497, 9.302, 6.475], [10.007, 9.214, 9.568], [0.469, 4.685, 7.522], [7.147, 8.884, 5.341], [3.711, 0.593, 10.369], [4.899, 3.115, 0.508], [6.959, 1.119, 10.42], [3.098, 7.262, 3.482], [5.144, 3.986, 6.938]], "Hf": [[10.103, 10.156, 3.654], [5.803, 10.06, 7.753], [5.675, 10.228, 2.734], [7.945, 4.738, 5.453], [8.823, 6.672, 7.883], [4.993, 4.944, 3.59], [0.257, 1.134, 8.187], [9.497, 3.795, 10.375], [7.407, 2.393, 2.836], [4.261, 7.905, 0.805]], "N": [[5.477, 8.679, 6.192], [8.631, 8.01, 9.568], [2.794, 7.995, 7.074], [0.506, 6.412, 8.3], [8.378, 5.382, 9.557], [5.485, 8.042, 8.933], [5.226, 4.606, 10.048], [0.511, 2.645, 0.922], [8.597, 10.163, 5.119], [1.188, 10.436, 1.982], [9.548, 1.315, 2.493], [7.819, 2.616, 9.775], [3.185, 6.857, 9.865], [8.829, 3.815, 1.932], [10.355, 7.754, 5.902], [10.198, 0.369, 10.18], [9.398, 5.728, 4.296], [4.383, 5.589, 7.592], [5.488, 3.245, 2.333], [4.741, 6.733, 2.433], [8.078, 2.865, 4.698], [3.256, 2.317, 0.874], [0.141, 9.576, 7.865]], "O": [[1.53, 1.749, 6.755], [6.962, 0.695, 1.578], [3.768, 6.261, 4.861], [3.151, 3.886, 3.647], [0.543, 3.472, 3.676], [4.372, 9.994, 1.19], [7.11, 6.232, 6.781], [3.825, 0.874, 3.36], [2.478, 4.534, 9.574], [6.718, 1.131, 6.935], [9.358, 4.786, 6.921], [2.452, 1.494, 9.034], [10.22, 8.205, 3.241], [0.096, 5.516, 0.426], [6.341, 8.384, 1.056], [6.48, 0.88, 4.096], [0.361, 7.985, 0.085], [0.33, 3.338, 8.828], [5.718, 4.303, 5.33], [1.439, 6.377, 3.942], [6.703, 8.604, 3.618], [3.299, 8.959, 4.152], [6.764, 3.729, 7.654], [7.093, 10.265, 9.397], [2.594, 9.365, 10.199], [1.733, 4.873, 6.203], [8.274, 6.752, 1.651], [9.164, 1.624, 7.238], [4.038, 2.73, 7.262], [1.126, 10.497, 4.684], [5.311, 1.623, 10.146], [4.225, 10.256, 8.837], [7.943, 8.598, 7.011], [2.504, 7.899, 1.915], [6.961, 5.648, 3.478], [3.714, 0.251, 6.526]], "Si": [[10.238, 2.932, 2.46], [10.45, 7.027, 4.37], [0.113, 0.943, 1.126], [3.013, 1.521, 7.327], [3.922, 5.383, 9.298]]}}, "structure_relaxed_by_dft": {"cubic_cell_side_angstrom": 10.538, "positions_angstrom": {"Al": [[1.501, 8.943, 0.984], [1.649, 4.575, 4.374], [8.597, 5.421, 2.73], [3.689, 9.132, 5.867], [6.89, 4.337, 9.358], [3.709, 2.479, 2.652], [6.64, 7.213, 2.442], [7.719, 1.22, 5.419], [3.028, 6.155, 6.452], [1.969, 2.917, 10.237], [2.396, 10.393, 3.466], [1.353, 6.268, 9.932], [5.624, 7.087, 7.326], [0.973, 7.939, 7.277], [9.261, 6.727, 0.186], [6.938, 8.545, 9.929], [7.695, 2.247, 7.939], [3.473, 8.494, 8.806], [9.496, 9.287, 6.46], [9.988, 9.203, 9.557], [0.464, 4.681, 7.508], [7.143, 8.865, 5.335], [3.709, 0.6, 10.364], [4.882, 3.106, 0.503], [6.942, 1.122, 10.409], [3.106, 7.245, 3.464], [5.14, 3.981, 6.93]], "Hf": [[10.098, 10.138, 3.659], [5.788, 10.063, 7.744], [5.658, 10.202, 2.744], [7.918, 4.736, 5.447], [8.804, 6.68, 7.86], [4.986, 4.949, 3.586], [0.256, 1.13, 8.173], [9.486, 3.796, 10.365], [7.395, 2.377, 2.831], [4.257, 7.911, 0.789]], "N": [[5.475, 8.672, 6.185], [8.613, 7.999, 9.556], [2.8, 7.982, 7.059], [0.501, 6.405, 8.284], [8.372, 5.384, 9.55], [5.465, 8.032, 8.93], [5.216, 4.602, 10.038], [0.514, 2.645, 0.927], [8.591, 10.152, 5.115], [1.195, 10.421, 1.984], [9.533, 1.301, 2.494], [7.803, 2.626, 9.766], [3.169, 6.844, 9.844], [8.817, 3.807, 1.932], [10.366, 7.754, 5.877], [10.191, 0.371, 10.164], [9.389, 5.72, 4.295], [4.373, 5.579, 7.584], [5.476, 3.237, 2.325], [4.741, 6.737, 2.429], [8.062, 2.862, 4.694], [3.246, 2.298, 0.876], [0.144, 9.556, 7.856]], "O": [[1.527, 1.749, 6.743], [6.934, 0.693, 1.58], [3.77, 6.255, 4.851], [3.146, 3.888, 3.632], [0.547, 3.442, 3.685], [4.374, 10.004, 1.181], [7.086, 6.223, 6.786], [3.827, 0.872, 3.363], [2.471, 4.518, 9.564], [6.703, 1.14, 6.929], [9.342, 4.791, 6.908], [2.438, 1.485, 9.019], [10.212, 8.192, 3.21], [0.092, 5.51, 0.429], [6.33, 8.381, 1.064], [6.475, 0.858, 4.101], [0.353, 7.973, 0.085], [0.328, 3.332, 8.817], [5.705, 4.309, 5.325], [1.446, 6.36, 3.924], [6.708, 8.586, 3.621], [3.309, 8.943, 4.134], [6.761, 3.737, 7.64], [7.076, 10.253, 9.389], [2.6, 9.338, 10.197], [1.73, 4.865, 6.19], [8.253, 6.744, 1.648], [9.15, 1.627, 7.22], [4.042, 2.721, 7.272], [1.139, 10.476, 4.686], [5.299, 1.625, 10.116], [4.202, 10.253, 8.819], [7.948, 8.571, 6.997], [2.504, 7.875, 1.909], [6.952, 5.633, 3.479], [3.712, 0.251, 6.506]], "Si": [[10.219, 2.922, 2.463], [10.443, 7.016, 4.349], [0.116, 0.942, 1.128], [3.013, 1.513, 7.323], [3.91, 5.372, 9.284]]}}, "run_times": ["melt and quench on the learned potential PET-MAD-S 1.6 (with VASP's single points, to correct its pressure), 6 runs (101 atoms): 6,458 to 7,027 s each on 4 vCPUs (AMD EPYC).", "r²SCAN+rVV10 relaxation in VASP, 6 runs (101 atoms): 286 to 492 s each on 16 vCPUs (AMD EPYC, Intel Xeon).", "r²SCAN response to a field in VASP, 4 runs (101 atoms): 486 to 1,823 s each on 16 vCPUs (AMD EPYC, Intel Xeon).", "r²SCAN+rVV10 force constants in VASP, 4 runs (101 atoms): 552 to 612 s each on 16 vCPUs (AMD EPYC, Intel Xeon).", "r²SCAN+rVV10 elastic constants in VASP, 6 runs (101 atoms): 868 to 1,359 s each on 16 vCPUs (AMD EPYC).", "HSE06 levels in VASP, 4 runs (101 atoms): 115 to 201 s each on 16 vCPUs (AMD EPYC, Intel Xeon).", "r²SCAN optical spectrum in VASP, 4 runs (101 atoms): 454 to 822 s each on 16 vCPUs (AMD EPYC, Intel Xeon)."]}